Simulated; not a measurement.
{"formula": "Ba3MnSb2O9", "space_group": "P-3m1", "property": "Bader charges", "method": {"name": "r²SCAN+U (U = 1.7 eV on Mn), with Bader's analysis of the density", "program": "our DFT code", "known_error": "In our tests on over 100 crystals, our DFT code's and VASP's mean charges of an element differed by 0.01 e in the median, and by about 0.3 e at most, in perchlorates, where our DFT code's match a calculation with all the electrons."}, "notes": ["A Bader charge is not an oxidation state: in a salt it's usually smaller, and in an alloy it also counts how the atoms share the space.", "Our own script averages the atoms' charges, and gives any maximum of the density on a bond between two like atoms of a non-metal or metalloid to those atoms.", "The values leave out spin–orbit coupling.", "The remaining notes are on the crystal's structure and ground state.", "A non-collinear magnetic order, of which none was calculated, may be lower.", "In our tests on oxides of divalent Mn or Ni, the gap in r²SCAN with a U was mostly too narrow, by up to 1.8 eV.", "r²SCAN+U can choose the wrong magnetic order, or give one to a crystal that really has none."], "values": {"mean_charges_e": {"Ba": 1.59, "Mn": 1.6, "Sb": 2.99, "O": -1.37}, "mean_basin_volumes_Å3": {"Ba": 21.6, "Mn": 9.3, "Sb": 9.0, "O": 13.1}}, "structure": {"cell": {"a": 5.817, "c": 7.161}, "sites": [["Ba", "1a", 0, 0, 0], ["Ba", "2d", "1/3", "2/3", 0.3432], ["Mn", "1b", 0, 0, 0.5], ["Sb", "2d", "1/3", "2/3", 0.8299], ["O", "3e", 0.5, 0, 0], ["O", "6i", 0.172, 0.828, 0.6796]], "relaxed_in": "r²SCAN+U (U = 1.7 eV on Mn)", "starting_structure": "a calculated one from the Alexandria database"}, "ground_state": {"method": "r²SCAN+U", "program": "our DFT code", "energy_above_hull_meV_per_atom": 0, "magnetic_order": "antiferromagnetic"}, "run_times": {"this_property": ["Our DFT code, r²SCAN+U single point with Bader charges (30 atoms, 288 k-points, spin-polarised): 2.0 min on 16 vCPUs (Intel Xeon)."]}}